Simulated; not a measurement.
{"property": "adsorption energy", "adsorbate": "XeF2", "adsorbate_name": "xenon difluoride", "adsorbate_formula": "F2Xe", "surface": "Ru(0001), with a quarter layer of O in hcp hollows (2×2)", "series": ["Adsorption of fluorinating gases on Ru(0001), with a quarter layer of O in hcp hollows (2×2), changing the gas", "Adsorption of XeF2 on metals with adsorbed O, changing the metal, with its usual cover of O", "Adsorption of XeF2 on the metals, nitrides and oxides that meet in selective deposition, changing the surface", "Adsorption of XeF2 on Ru(0001), changing how the surface is ended"], "definition": "The energy of the slab with one adsorbate, less those of the relaxed clean slab and the free adsorbate, so that a negative one means binding. It has no zero-point, thermal or spin–orbit term.", "method": "Plane-wave PAW DFT, with a dipole correction and Gaussian smearing of 0.2 eV, extrapolated to none. r²SCAN+rVV10 relaxed the slabs at a cutoff of 570 eV with a shifted 2×2 mesh, and their energies are single points with a shifted 3×3 mesh. rev-vdW-DF2 and vdW-DF2 each relaxed the lowest structure and its references again, with no search of its own (so a looser form may be lower in it) and with the slab scaled to its own lattice, at 510 eV (570 for vdW-DF2). The free adsorbate is in a box, at Γ with 0.01 eV of smearing. The DFT code's cutoffs are the middle of a smooth edge, and its single points have its search for lower electronic states. The slab's runs have no spin.", "slab": "The slab was cut from the bulk crystal, with 4 atomic layers. The lowest 2 are held at the bulk's places. Its cell has 64 Ru and 4 O, and one adsorbate on one side, which is 0.99 per nm².", "search": "The learned potential PET-MAD with D3 and another learned potential proposed poses from 208 starts and 24 further moves. DFT took a few steps in 16 trials, and went on to relax 5. The search was for the whole molecule, and didn't look for its reactions, whose products may lie much lower. Starts were put in contact, so a barrier may lie between the gas and a structure here.", "known_errors": "This sort of face wasn't checked against measurements. On others r²SCAN+rVV10 mostly bound small adsorbates too strongly, with mean errors of 23% for atoms, radicals and CO on bare metals, 31% for other molecules there and 41% on bare conducting compounds. Against the RPA on its own structures, on Cu, Ru, Mo and TiN, r²SCAN+rVV10 bound molecules more strongly by 0.42 eV on average (44%, in 38 cases), and atoms and radicals by 0.45 eV (12%, in 17). rev-vdW-DF2 did so by 21% and 13%. In 70 random cases, two searches that were at least as thorough as this one differed by over 0.05 eV in five (by up to 1.2 eV, or about 50%), and in a sixth only one of them found a minimum with the molecule whole. So a lower structure is missed in a few per cent or more. In 25 cases, 1.3 to 2 times the area moved the energy by 0.02 eV on average (1%), and 0.19 at most. On ten metallic faces two more held layers moved CO's and O's energies by 0.06 eV on average (2%), and by 0.13 at most.", "outcome": "No start stayed whole when DFT relaxed it, even one that began with no bond to the surface, so there is no value for the whole adsorbate. The rest is for the lowest product of those starts or of the same at other sites, which needn't be the lowest that there is.", "energy_of_that_product_eV": {"r²SCAN+rVV10": -5.49, "rev-vdW-DF2": -4.89, "vdW-DF2": -4.84}, "agreement": "The 3 functionals agree on the sign. They span 0.65 eV, or 12% of r²SCAN+rVV10's value.", "in_r²SCAN+rVV10": {"geometry": {"about": "A bond here is a distance within 0.4 Å of the sum of two covalent radii, or 0.3 Å with H.", "binding": "It is split into Xe (bonded to the surface's Ru) and 2 × F (bonded to the surface's Ru). Within the adsorbate 2 Xe–F bonds opened.", "bonds_to_the_surface": {"adsorbate F (which had bonds to 1 Xe) to surface Ru": {"ang": [1.93, 1.93], "bond_index_ICOBI": [0.43, 0.43]}, "adsorbate Xe (which had bonds to 2 F) to surface Ru": {"ang": [2.96], "bond_index_ICOBI": [0.17]}}, "height_of_its_lowest_F_over_the_outermost_O_ang": 0.76, "largest_move_in_the_slab_but_for_H_ang": {"Ru": 0.05}, "shortest_distance_to_its_periodic_images_ang": 5.39}, "rVV10's_term_within_the_whole_eV": -0.4, "bader_charges_e": {"net_on_the_adsorbate's_atoms": -1.14, "at_its_closest_bonds_before_and_after": {"adsorbate F (which had bonds to 1 Xe)": [-0.6, -0.62], "adsorbate Xe (which had bonds to 2 F)": [1.21, 0.1], "surface Ru": [-0.01, 0.35]}}, "dipole_of_the_free_adsorbate_debye": 0.0, "work_function_clean_and_covered_eV": [5.29, 5.46], "d_band_centre_of_the_clean_site_from_the_fermi_level_eV": {"Ru": -1.64}, "other_relaxed_structures": [{"binding": "It is split into Xe (bonded to the surface's Ru) and 2 × F (bonded to the surface's Ru). Within the adsorbate 2 Xe–F bonds opened.", "energy_from_the_same_zero_eV": -5.38}], "structure": {"about": "In Å, from the slab's nearest atom, with z along the outward normal.", "cell_ang": [[10.788, 0.0, 0.0], [-5.394, 9.343, 0.0], [0.0, 0.0, 28.0]], "adsorbate": ["Xe 2.69 4.65 2.97", "F 8.10 4.68 1.92", "F 0.01 0.01 1.92"], "nearest_atoms_of_the_slab": ["Ru 0.00 0.00 0.00", "Ru 8.09 4.67 0.00", "Ru 2.69 4.67 0.01", "O 0.00 3.11 1.15", "O 8.09 7.78 1.15", "O -2.69 -1.56 1.17", "O 5.40 3.11 1.17", "Ru 1.44 2.29 0.04", "Ru 10.79 4.76 0.04", "Ru -1.43 2.29 0.04", "Ru 6.66 6.96 0.04", "Ru 9.53 6.97 0.05", "Ru 2.71 0.09 0.05", "Ru 5.39 4.76 0.04", "Ru -1.27 -2.39 0.04", "Ru -2.71 0.09 0.05", "Ru 6.82 2.27 0.05"]}}, "as_the_other_functionals_relaxed_it": {"rev-vdW-DF2": {"lattice_longer_by_percent": 0.5, "bond_from_its_F_to_Ru_ang": 1.94}, "vdW-DF2": {"lattice_longer_by_percent": 3.6, "binding": "It is split into Xe (with no bond to the surface) and 2 × F (bonded to the surface's Ru). Within the adsorbate 2 Xe–F bonds opened.", "bond_from_its_F_to_Ru_ang": 1.98}}, "orbital_levels_from_the_vacuum_eV": {"about": "An empty level within 1.2 eV of the vacuum is left out.", "r²SCAN+rVV10": {"free_adsorbate": {"highest_filled": -8.55, "lowest_empty": -3.85}}}, "runs_below": "They are those on the slab with its adsorbate, and any that ran out of memory. The references' had like inputs, and are left out with their warnings. The first steps were stopped after six on purpose, which the DFT code can call a failure.", "run_times": ["relaxations with a learned potential, and not DFT (71 atoms): 21 s on one shared H100.", "search for poses with the learned potential PET-MAD-S 1.6.0 and D3 (71 atoms): 423 s on 16 vCPUs (AMD EPYC).", "r²SCAN+rVV10 first steps from several poses in the DFT code, 5 runs (71 atoms): 310 to 2,192 s each on 8 vCPUs (AMD EPYC, Intel Xeon).", "r²SCAN+rVV10 relaxation, 3 runs (71 atoms): 114 to 1,453 s each on 8 vCPUs (AMD EPYC, Intel Xeon).", "r²SCAN+rVV10 single point, 2 runs (71 atoms): 467 to 646 s each on 8 vCPUs (AMD EPYC, Intel Xeon).", "rev-vdW-DF2 relaxation (71 atoms): 77 s on 8 vCPUs (AMD EPYC).", "rev-vdW-DF2 single point (71 atoms): 215 s on 8 vCPUs (Intel Xeon).", "vdW-DF2 relaxation (71 atoms): 142 s on 8 vCPUs (AMD EPYC).", "vdW-DF2 single point (71 atoms): 142 s on 8 vCPUs (Intel Xeon)."]}